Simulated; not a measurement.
{"formula": "Sc3Ag4", "space_group": "I4/mmm", "property": "magnetic moments under pressure", "method": {"name": "r²SCAN, from cells of slightly less and more volume with the shape and atoms relaxed, at 0 K", "program": "dft", "known_error": "In our tests of r²SCAN on three strongly magnetic metals, the net moment's fall with pressure was within 12% of the measured one in two of them, but three times too small in YFe₂, and in 29 crystals whose d ln m/d ln V was 1 or more, another meta-GGA found no magnetic order in half, and typically differed by a factor of two in the rest."}, "notes": ["The remaining notes are on the crystal's structure and ground state.", "r²SCAN can give a metal moments that are too large, or that the real one lacks, and can choose the wrong order."], "structure": {"cell": {"a": 3.534, "c": 21.85}, "sites": [["Sc", "2a", 0, 0, 0], ["Sc", "4e", 0, 0, 0.2965], ["Ag", "4e", 0, 0, 0.1373], ["Ag", "4e", 0, 0, 0.4322]], "relaxed_in": "r²SCAN", "starting_structure": "a calculated one from the Alexandria database"}, "values": {"log_moment_slope_with_log_volume": -0.23, "hydrostatic_bulk_modulus_GPa": 87.4}, "ground_state": {"method": "r²SCAN", "program": "dft", "energy_above_hull_meV_per_atom": 28, "magnetic_order": "antiferromagnetic"}, "notes_on_the_results": {"notes": ["With 2% less and more volume (steps of 0.02 in ln V), and the shape and atoms relaxed, in the same magnetic order, the pressure changes by +1.83 and −1.67 GPa, which is a bulk modulus of 87.4 GPa. Each 1% of volume changes a by 0.34% and c by 0.31%.", "The integral of the spin density's size, which is 0.21 μB per atom, changes by +0.45% when squeezed and by −0.45% when stretched, so d ln m/d ln V is −0.23."]}, "run_times": {"this_property": ["r²SCAN relaxation in a fixed cell, 5 runs (14 atoms, 392 k-points, spin-polarised): from 25 s (1 step) to 74 s (3 steps) on 16 vCPUs (AMD EPYC), summing to 4.4 min."]}}